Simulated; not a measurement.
{"formula": "InGa2NpI6", "space_group": "R3", "property": "Bader charges", "method": {"name": "r²SCAN+U (U = 1 eV on Np), with Bader's analysis of the density", "program": "our DFT code", "known_error": "In our tests on over 100 crystals, our DFT code's and VASP's mean charges of an element differed by 0.01 e in the median, and by about 0.3 e at most, in perchlorates, where our DFT code's match a calculation with all the electrons."}, "notes": ["A Bader charge is not an oxidation state: in a salt it's usually smaller, and in an alloy it also counts how the atoms share the space.", "Our own script averages the atoms' charges, and gives any maximum of the density on a bond between two like atoms of a non-metal or metalloid to those atoms.", "The values leave out spin–orbit coupling.", "The remaining notes are on the crystal's structure and ground state.", "The ground state's moments on neptunium are the spins alone, without the orbital moments that spin–orbit coupling brings. The real moments on neptunium, and their order, may be quite different, or they may vanish.", "r²SCAN+U can choose the wrong magnetic order, or give one to a crystal that really has none."], "caution": "The crystal's structure or ground state is in some doubt; see the notes after the results.", "structure": {"cell": {"a": 8.192, "c": 22.7}, "sites": [["In", "3a", 0, 0, 0], ["Ga", "3a", 0, 0, 0.1858], ["Ga", "3a", 0, 0, 0.6922], ["Np", "3a", 0, 0, 0.5077], ["I", "9b", 0.0209, 0.339, 0.1002], ["I", "9b", 0.0496, 0.6949, 0.2628]], "relaxed_in": "r²SCAN+U (U = 1 eV on Np)", "starting_structure": "a calculated one from the Alexandria database"}, "values": {"mean_charges_e": {"In": 0.68, "Ga": 0.58, "Np": 1.84, "I": -0.61}, "mean_basin_volumes_Å3": {"In": 33.6, "Ga": 25.5, "Np": 24.0, "I": 53.0}}, "ground_state": {"method": "r²SCAN+U", "program": "our DFT code", "energy_above_hull_meV_per_atom": 85, "magnetic_order": "ferromagnetic", "kind_of_order_is_decided_in_this_method": false}, "notes_on_the_results": {"notes": ["The basins leave out 3% of the cell, where the density is under 0.001 electrons per bohr³.", "The remaining notes are on the crystal's structure and ground state.", "The magnetic order is undecided, since the lowest states are too close to rank with confidence. The spins lie 8.2 Å or more apart and hardly couple, so they would be paramagnetic at all but the lowest temperatures.", "The gap depends on the order: in r²SCAN+U and on the same k-points, another state, with opposed spins and no net moment, has a gap that is 0.09 eV wider."]}, "run_times": {"this_property": ["Our DFT code, r²SCAN+U single point with Bader charges (10 atoms, 128 k-points, spin-polarised): 95 s on 16 vCPUs (Intel Xeon)."]}}